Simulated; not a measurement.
{"formula": "ScTaIr2Sb2", "space_group": "Pmn2_1", "property": "piezoelectric response", "method": {"name": "r²SCAN, from the Berry phases and stresses of strained cells, the Born charges and the vibrations at Γ, at 0 K", "program": "dft", "known_error": "In our tests of r²SCAN on three crystals like wurtzite, d₃₃ was 2 to 20% from the measured one, and a soft crystal's coefficients, or those whose electrons' and atoms' parts largely cancel, can be much further off."}, "notes": ["The coefficients are the independent ones of one domain, in Voigt's notation, with x along a and y in the plane of a and b. e is for a held strain, and d for a free crystal. Both change sign in the inverted crystal.", "The values leave out spin–orbit coupling.", "The remaining notes are on the crystal's structure and ground state.", "With spin–orbit coupling a gap in r²SCAN is usually too narrow, so it needn't be nearer the real one than the gap without."], "caution": "The crystal's structure or ground state is in some doubt; see the notes after the results.", "structure": {"cell": {"a": 4.419, "b": 8.841, "c": 6.244}, "sites": [["Sc", "2a", 0, 0.1243, 0], ["Ta", "2a", 0, 0.623, 0.013], ["Ir", "2a", 0, 0.3865, 0.2726], ["Ir", "2a", 0, 0.8612, 0.2415], ["Sb", "2a", 0, 0.12, 0.4972], ["Sb", "2a", 0, 0.6315, 0.5181]], "relaxed_in": "r²SCAN", "starting_structure": "a calculated one from the Open Quantum Materials Database"}, "values": {"largest_longitudinal_e_C_per_m2": 0.4, "largest_longitudinal_d_pC_per_N": 2.4, "largest_shear_d_pC_per_N": 4.0, "size_of_hydrostatic_d_pC_per_N": 0.3, "largest_longitudinal_g_mV_m_per_N": 12.5, "largest_thickness_coupling_k2_percent": 0.3, "largest_shear_thickness_coupling_k2_percent": 0.7, "largest_clamped_film_e31f_C_per_m2": 0.37, "largest_harvesting_figure_GPa": 0.71, "e_C_per_m2": {"e15": 0.32, "e24": -0.31, "e31": 0.37, "e32": -0.27, "e33": 0.08}, "d_pC_per_N": {"d15": 4.0, "d24": -3.8, "d31": 2.0, "d32": -2.0, "d33": 0.3}, "elastic_constants_GPa": {"C11": 269, "C12": 104, "C13": 119, "C22": 260, "C23": 116, "C33": 255, "C44": 80.9, "C55": 79.0, "C66": 66.3}}, "ground_state": {"method": "r²SCAN", "program": "dft", "energy_above_hull_meV_per_atom": 0, "magnetic_order": "none"}, "notes_on_the_results": {"notes": ["The longitudinal e is largest in size along (x, y, z) = (0.80, 0.00, 0.60), at +0.40 C/m². Of that, +0.11 comes from the electrons with the atoms held, and +0.29 from the atoms' shifts, to which the vibration at 185 cm⁻¹ (66% Sb and 34% Ir, by kinetic energy) gives +0.30.", "A plate's most nearly longitudinal thickness vibration has a coupling k² of up to 0.3%, with the plate's normal along (x, y, z) = (0.80, 0.00, 0.61). Along it, the static permittivity with the cell held is 21.3, and the stiffness against stretching is 271 GPa. A shear thickness vibration's k² is up to 0.7%, with the normal along a. Its motion is along (x, y, z) = (0.00, 0.00, 1.00), with an e of 0.32 C/m² in size and a stiffness at zero field of 79.0 GPa. The static permittivity along that normal is 21.3.", "In a film that its substrate holds in the plane, the transverse coefficient e₃₁,f, which is the charge on its faces for a stretch in the plane, is up to 0.37 C/m² in size, with the film's normal along (x, y, z) = (0.00, 0.67, 0.74). With that normal, e₃₁,f is +0.37 C/m² for a stretch along (x, y, z) = (1.00, 0.00, 0.00), against +0.23 for one across that. Of the +0.37, +0.12 comes from the electrons with the atoms held, and +0.25 from the atoms' shifts, to which the vibration at 189 cm⁻¹ (63% Sb and 33% Ir, by kinetic energy) gives +0.20. The harvesting figure e₃₁,f²/ε is up to 0.71 GPa, with the normal along (x, y, z) = (0.00, 0.67, 0.74), where the film's relative permittivity is 21.5.", "In size, the largest longitudinal d is 2.4 pC/N, along (x, y, z) = (0.81, 0.00, 0.59). The largest voltage coefficient g of a plate with electrodes on its faces, which is d over the free crystal's permittivity, both along its normal, is 12.5 mV m/N, along (x, y, z) = (0.81, 0.00, 0.59). The largest shear coefficient of any cut is 4.0 pC/N in size, with the field along c, and the shear in the plane normal to the field. The hydrostatic coefficient, which is the polarisation that an equal pressure on all sides gives, is 0.3 pC/N in size. For a field along the polar axis, in whichever sense gives the larger result, the least of the three principal strain coefficients is −2.0 pC/N.", "The remaining notes are on the crystal's structure and ground state.", "Without spin–orbit coupling, a narrow gap in r²SCAN of a compound of Sb, Te, Hg or Tl can be too wide as well as too narrow."]}, "run_times": {"this_property": ["r²SCAN DFPT Γ-point phonons, permittivity and Born charges with their ground state (12 atoms, 96 k-points, further k-points of its own for the field's response): 3.5 min on 16 vCPUs (Intel Xeon).", "r²SCAN single point with Berry-phase polarisation, 7 runs (12 atoms, 192 k-points): 65 to 95 s each on 4 vCPUs (Intel Xeon), summing to 10 min.", "Together these used 96 vCPU-minutes."]}}